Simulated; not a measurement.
{"formula": "BaAg3Zn2", "space_group": "Cmcm", "property": "electric field gradients and quadrupole couplings", "method": {"name": "r²SCAN", "program": "dft", "known_error": "In our tests on 74 crystals, 83 quadrupole couplings of various elements lay typically 10% from the measured ones, and within 25% four times in five, though small ones can be far off."}, "notes": ["The gradients are for atoms at rest. Vzz is the tensor's principal value of largest size. A coupling is the size of eQVzz/h, for the isotope's tabulated quadrupole moment Q (Stone, IAEA, INDC(NDS)-0833, 2021). A site's number counts its element's sites in the structure's order."], "caution": "Some of these results are doubtful; see the notes after them.", "values": {"sites": {"Ba": {"Vzz_1e21_V_per_m2": -6.39, "asymmetry": 0.87, "isotope": "137Ba", "quadrupole_coupling_size_MHz": 36.4, "highest_NQR_line_MHz": 20.4}, "Ag1": {"Vzz_1e21_V_per_m2": -7.01, "asymmetry": 0.98}, "Ag2": {"Vzz_1e21_V_per_m2": 9.01, "asymmetry": 0.79}, "Zn": {"Vzz_1e21_V_per_m2": 1.3, "asymmetry": 0.76, "Vzz_axis": "along a", "isotope": "67Zn", "quadrupole_coupling_size_MHz": 3.83, "highest_NQR_line_MHz": 1.05}}}, "structure": {"cell": {"a": 10.994, "b": 8.87, "c": 5.389}, "sites": [["Ba", "4c", 0, 0.1764, 0.25], ["Ag", "4c", 0, 0.5641, 0.25], ["Ag", "8g", 0.1946, 0.7707, 0.25], ["Zn", "8e", 0.2892, 0, 0]], "relaxed_in": "r²SCAN", "starting_structure": "a calculated one from the Open Quantum Materials Database"}, "ground_state": {"method": "r²SCAN", "program": "dft", "energy_above_hull_meV_per_atom": 0, "magnetic_order": "none"}, "notes_on_the_results": {"notes": ["At Ba, Ag1 and Ag2, a coarser mesh of k-points may change the gradient by up to a quarter, or by 0.04 × 10²¹ V/m² where it is small.", "Where the asymmetry is near 1, Vzz's sign and axis say little."]}, "run_times": {"this_property": ["r²SCAN single point with electric field gradients, 2 runs (12 atoms): 14 s (336 k-points) and 22 s (686 k-points) on 16 vCPUs (AMD EPYC)."]}}